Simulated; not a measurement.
{"formula": "Ca3In2Ga3", "space_group": "Cmcm", "property": "optical response and colour of a metal", "method": {"name": "r²SCAN", "program": "dft", "known_error": "In our tests on 21 metals, its reflectance near 633 nm missed the measured one by 4 percentage points in the median, but by 19 to 28 in copper, TiN and AuAl₂, and in an earlier test by 38 in VN."}, "notes": ["The spectrum is that of independent particles, without local fields or spin–orbit coupling. The free electrons' damping isn't calculated, but taken as 0.1 eV. The transitions between bands are smeared by 0.1 eV, and their lifetimes, which would smooth peaks and dips, are left out.", "A reflectance is a flat surface's at normal incidence, and the colour is that of its mirror reflection in daylight. They and ε are means over polarisations. The film is free-standing and has that mean ε, and the sunlight is AM1.5G. The sphere is far smaller than the wavelength, and a value for a range is a mean over photon energy.", "The lowest plasmon is taken as the first energy at which ε₁ rises through zero with an ε₂ under 2, or under 5 if that zero is sharp. The strongest peak of energy loss can lie far higher. Over 8 eV ε₁ often grazes zero, so the plasmon can be many eV wide, and another zero could have counted. Its energy hasn't been tested against measurement."], "structure": {"cell": {"a": 4.581, "b": 11.25, "c": 15.256}, "sites": [["Ca", "4c", 0, 0.1352, 0.25], ["Ca", "8f", 0, 0.417, 0.1125], ["In", "8f", 0, 0.2891, 0.5967], ["Ga", "4c", 0, 0.847, 0.25], ["Ga", "8f", 0, 0.1033, 0.0352]], "relaxed_in": "r²SCAN", "starting_structure": "a calculated one from the Alexandria database"}, "values": {"unscreened_plasma_energy_of_free_electrons_eV": 2.8, "least_unscreened_plasma_energy_over_polarisations_eV": 2.27, "polarisation_of_plasmon_and_onset": "along a", "lowest_plasmon_eV": 12.23, "interband_onset_eV": null, "reflectance_percent": {"450 nm": 60, "550 nm": 59, "633 nm": 59, "650 nm": 58}, "permittivity_at_633_nm": {"ε1": 0.6, "ε2": 27}, "interband_ε2": {"0.5 eV": 26, "0.75 eV": 26, "1 eV": 29, "1.25 eV": 28, "1.5 eV": 31, "2 eV": 26, "3 eV": 15, "5 eV": 4.7}, "colour_CIELAB": {"L*": 81, "a*": -1, "b*": 0, "C*": 1}, "sunlight_absorbed_by_an_opaque_piece_percent": 42, "daylight_through_a_10_nm_film_percent": 18, "width_of_hyperbolic_range_eV": 0.0, "absorption_of_a_small_sphere_in_water_um2_per_um3": {"400 to 700 nm": 13, "700 to 1350 nm": 4.2}, "mean_interband_ε2_from_800_to_2500_nm": 28}, "ground_state": {"method": "r²SCAN", "program": "dft", "energy_above_hull_meV_per_atom": 42, "magnetic_order": "none"}, "notes_on_the_results": {"notes": ["The free electrons' plasma energy is 2.80 eV (3.5 along a, 2.3 along b and 2.4 along c). The plasmon is given for light polarised along a, where the crystal conducts best. That polarisation's ε₁ first rises through zero at 0.83 eV, but with an ε₂ of 20 that is too damped to count as a plasmon. The lowest zero that is sharp, or has little loss, is the plasmon at 12.23 eV.", "Up to 8 eV, the mean ε₂ of the transitions between bands has a local peak of 31 at 1.6 eV. For light polarised along a, the ε₂ of the transitions between bands is already over 1 at 0.3 eV, the lowest energy that is looked at, so no onset is given. A clear window, in which it stays under 1 just above the plasmon, is looked for only where the plasmon lies under 5 eV.", "At 633 nm, by axis, ε is 11 + 23i along a, −2.7 + 32i along b and −6.7 + 26i along c. Depending on the polarisation, it reflects 51% along a, 62% along b and 63% along c, a contrast of 12 points.", "The absorption of a small sphere of it in water has no strong, clear peak between 0.5 and 5 eV, but rises to 116 μm² per μm³ by 5 eV. The sphere's plasmon needs ε₁ near −3.5 and a small ε₂.", "From 1.73 eV to 2.46 eV, ε₁ is negative for one polarisation and positive for another, and that is the widest of several such stretches. But to count as hyperbolic it has to be larger in size than ε₂ in both, and no such range is 0.05 eV wide. Within that stretch it comes nearest at 2.04 eV, where ε is 9.2 + 24i along a, −3.1 + 30i along b and −6.7 + 23i along c."]}, "run_times": {"this_property": ["r²SCAN single point with independent-particle optics (16 atoms, 160 k-points, 40-point k-mesh for the optics, 235 bands, k·p interpolation between the k-points): 51 s on 16 vCPUs (AMD EPYC)."]}}